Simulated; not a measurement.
{"formula": "KLi6TaO6", "space_group": "R-3m", "property": "effective masses", "method": {"name": "r²SCAN without spin–orbit coupling or phonons, as the bare bands' conductivity masses, averaged over each edge's carriers at 300 K", "program": "The DFT code and BoltzTraP2 26.3.1"}, "notes": ["A carrier's mass is the harmonic mean over directions.", "The distance to the next band is the least at one k-point, among the states within 0.1 eV of the edge.", "Spin–orbit coupling on its heavy atoms can change the masses markedly.", "Coordinates of k are in the reciprocal axes of the conventional cell.", "The remaining notes are on the crystal's structure and ground state.", "In a wide-gap oxide of Ti, V, Nb, Ta, Mo or W, the gap in r²SCAN is typically 0 to 15% below the measured edge of absorption, by our tests."], "caution": "Some of these results are doubtful; see the notes after them.", "structure": {"cell": {"a": 8.191, "c": 7.188}, "sites": [["K", "3a", 0, 0, 0], ["Li", "18g", 0.3441, 0, 0.5], ["Ta", "3b", 0, 0, 0.5], ["O", "18h", 0.1187, 0.8813, 0.6531]], "relaxed_in": "r²SCAN", "starting_structure": "a calculated one from the Materials Project"}, "values": {"electron_mass_mₑ": 4.4, "electron_masses_by_direction_mₑ": {"in the ab plane": 4.9, "along c": 3.6}, "electron_density_of_states_mass_mₑ": 7.8, "effective_density_of_conduction_states_at_300_K_per_cm3": 5.5e+20, "conduction_bottom_at": "zone-boundary point k = (0.5, 0.5, 0)", "distance_to_the_next_conduction_band_eV": 0.13, "hole_mass_mₑ": 2.0, "hole_masses_by_direction_mₑ": {"in the ab plane": 1.5, "along c": 4.5}, "hole_density_of_states_mass_mₑ": 2.1, "effective_density_of_valence_states_at_300_K_per_cm3": 7.9e+19, "valence_top_at": "Γ", "distance_to_the_next_valence_band_eV": 0.14}, "ground_state": {"method": "r²SCAN", "program": "dft", "energy_above_hull_meV_per_atom": 0, "magnetic_order": "none"}, "notes_on_the_results": {"on_the_method": {"known_error": "We have no test on bands as narrow as its electrons', whose masses depend strongly on the functional, and whose real carriers often hop as small polarons, while in our tests the holes' masses of nine semiconductors were 13% off HSE06's."}}, "run_times": {"this_property": ["r²SCAN single point with band energies, 2 runs (14 atoms, 80 k-points): 8 s (bands at 52 k-points) and 9 s (bands at 51 k-points) on 4 vCPUs (AMD EPYC).", "r²SCAN single point with band energies, 3 runs (14 atoms, 80 k-points): from 8 s (bands at 281 k-points) to 9 s (bands at 320 k-points) on 16 vCPUs (AMD EPYC), summing to 26 s.", "BoltzTraP2, band interpolation and Boltzmann transport (14 atoms, 7 bands, 344 irreducible k-points): 8 s on 4 vCPUs (AMD EPYC).", "Together these used 8.6 vCPU-minutes."]}}